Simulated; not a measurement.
{"step": "RuCp2* → Ru(Cp)* + (Cp)*", "abbreviations": {"Cp": "cyclopentadienyl, C5H5"}, "face": "Ru(0001)", "about": "Part of a network of reactions for the thermal atomic layer deposition of Ru on itself. The slab was cut from the crystal at rev-vdW-DF2's lattice (a = 2.711, c = 4.276 Å), and is 6.4 Å thick, with its lowest 50% of atoms held. In rev-vdW-DF2's tests of this slab with Cl, CO and an adatom, a finer k-mesh than the energies' moved an energy of adsorption by up to 0.01 eV (0.5%), a wider cell (where the site was the same) by 0.01 eV (0.6%), and more held layers by 0.07 eV (3.3%), where the percentages are of those energies' mean size.", "method": "Plane-wave PAW DFT in our DFT code. rev-vdW-DF2 made the structures and vibrations, from starts that learned potentials proposed, and r²SCAN+rVV10, optB88-vdW and RPBE are single points on those structures. optB88-vdW is close kin to rev-vdW-DF2, so their agreement shows little, and RPBE has no dispersion, so it binds large fragments too weakly. A star marks what is adsorbed. Each fragment is alone in its cell on a clean face, where a film that grows is crowded and rough. Energies are electronic, with no zero-point energy unless they say so. The slab is Ru100, with its lowest 50 atoms held, in a cell of 1.59 nm² by 27.5 Å, with a dipole correction. Its k-mesh is 2×2 shifted for structures and 3×3 shifted for energies, which are extrapolated from a Gaussian smearing of 0.2 eV. Each energy had a search for lower electronic states. rev-vdW-DF2's also tested for a magnet, and the other methods have spin only where it found one. Wavenumbers are with the slab held still, so by the reduced mass the stretch of a bond to one of its atoms is too low, by up to about half where that atom is much the lighter. Reactants and products are each at their lowest found, and apart, from runs that aren't among those timed here. For a metal complex that any cycle doses, a whole silane, H2, O2, O3 and N2O, that is only among the forms in which it lands from the gas. Free molecules and solids were relaxed in rev-vdW-DF2 too, in cells and meshes of their own, and each method has one cutoff for them and the slab. Atoms count as bonded within 1.22 times the sum of their covalent radii plus 0.1 Å, and hollows of different stacking aren't told apart.", "search": "The learned potential PET-MAD began 64 scans, and refined the lowest, which it also tried at 24 other places. Another learned potential climbed from 32 copies of the lowest tops. DFT tried 3 of the lowest paths, and a lower one may exist. Moves between sites and conformers are taken to be faster than the step. One calculator jumped between all these structures, which is the likely cause of any warning on its trajectory's energy.", "known_errors": ["Against 15 barriers of small molecules on Ru, Rh, Ir and NiAl, derived from measurements (three are those of functionals that match molecular beams, one of them RPBE), the mean absolute error was 0.41 eV (46% of the mean size) in rev-vdW-DF2, 0.50 (55%) in r²SCAN+rVV10, 0.35 (39%) in optB88-vdW and 0.16 (18%) in RPBE. On average rev-vdW-DF2 put the 7 from the gas 0.56 eV (77%) too low, the 5 splittings on the surface 0.29 eV (31%) too low and the 3 recombinations 0.28 eV (22%) too high. In rev-vdW-DF2, 29 differences between them of over 0.2 eV (0.87 on average) were 58% off, and 86% had the right sign. So rev-vdW-DF2 missed our pass mark (0.2 eV and 25%, with differences under 50% off and 85% right in sign). RPBE met it. Trends between faces are barely tested. No measured case had a halogen, a precursor or a large ligand, or was on Mo or a silicide.", "In all 26 whole reactions that were checked against tabulated enthalpies (of metal halides, carbonyls and RuO₄), all four methods put the way from the gaseous precursor to the film too far uphill, by a mean 1.6 to 1.9 eV a molecule (47% to 57% of the mean size). Their spread doesn't show this error, and how it's shared among the steps is unknown.", "A random 162 steps were searched again on PET-MAD alone, about three times as hard and from another seed. In rev-vdW-DF2 its top was over 0.1 eV lower (about 14% of a typical barrier) in 24, and that much higher in 11. Only 10 of the lower ones were converged saddles that lead to the products, and those were at most 0.5 eV lower.", "As a test of the program alone, VASP made r²SCAN+rVV10 single points on the same structures for 1099 steps of smaller fragments without spin. Its barriers differed from our DFT code's by a mean 0.004 eV (0.6% of their mean size), and by at most 0.03."], "outcome": "The top is a saddle that was converged on DFT's forces, with a negative curvature along its mode. DFT relaxations from its two sides gave the structures before and after it. Those could stop at 0.05 eV/Å, so either may be a shelf and no true minimum. The saddle's mode hardly changes the reacting Ru–C distance, so it's mainly another motion, such as a turn, a slide or an approach to the slab.", "top_above_the_reactants_eV": {"rev-vdW-DF2": 1.19, "r²SCAN+rVV10": 1.26, "optB88-vdW": 1.21, "RPBE": 1.25, "range": "0.07 eV, 6% of their mean size (0.07 eV without RPBE)"}, "top_above_the_free_molecule_eV": {"rev-vdW-DF2": 0.08, "r²SCAN+rVV10": -0.18, "optB88-vdW": 0.15, "RPBE": 1.78, "range": "1.96 eV, 358% of their mean size (0.33 eV without RPBE)", "signs": "differ"}, "reaction_energy_eV": {"rev-vdW-DF2": -2.32, "r²SCAN+rVV10": -2.42, "optB88-vdW": -2.32, "RPBE": -1.83, "range": "0.59 eV, 27% of their mean size (0.10 eV without RPBE)", "signs": "agree"}, "rates": {"about": "By transition-state theory, at kT/h over the highest in free energy of the top and the two sides, with no tunnelling, diffusion or count of equivalent paths. Where two fragments meet, a constant is per site, and is to be multiplied by both coverages. The adsorbate's atoms vibrate harmonically on a rigid slab, with imaginary modes and those under 50 cm⁻¹ raised to that, which understates the entropy of what is loosely bound.", "°C": [200, 300, 400], "forward": {"rev-vdW-DF2_zero_point_change_to_the_top_eV": -0.1, "rev-vdW-DF2_prefactor_over_the_top_at_300_°C_per_s": "3.9e+12", "log10_rate_constant_per_s": {"rev-vdW-DF2": [0.9, 2.9, 4.4], "r²SCAN+rVV10": [0.2, 2.4, 3.9], "optB88-vdW": [0.7, 2.8, 4.3], "RPBE": [0.2, 2.4, 4.0], "range": [0.7, 0.5, 0.5], "range_without_RPBE": [0.7, 0.5, 0.5]}}, "backward": {"rev-vdW-DF2_zero_point_change_to_the_top_eV": -0.07, "rev-vdW-DF2_prefactor_over_the_top_at_300_°C_per_s": "1.4e+12", "log10_rate_constant_per_s": {"rev-vdW-DF2": [-24.5, -18.1, -13.6], "r²SCAN+rVV10": [-26.2, -19.5, -14.8], "optB88-vdW": [-24.7, -18.2, -13.7], "RPBE": [-19.9, -14.3, -10.4], "range": [6.3, 5.2, 4.4], "range_without_RPBE": [1.7, 1.4, 1.2]}}, "from_the_gas": {"about": "Of an ideal gas that is trapped at every collision, and then either leaves or takes this step, on 15 sites a nm².", "collisions_per_site_and_s_at_10_Pa": [5300.0, 4800.0, 4500.0], "log10_chance_per_collision": {"rev-vdW-DF2": [-3.4, -3.3, -3.2], "r²SCAN+rVV10": [-0.8, -1.1, -1.3], "optB88-vdW": [-4.1, -3.9, -3.7], "RPBE": [-21.5, -18.3, -15.9], "range": [20.7, 17.2, 14.6], "range_without_RPBE": [3.3, 2.8, 2.4]}}}, "in_rev-vdW-DF2": {"apart": {"RuCp2*": "C to 1 Ru (×3)", "Ru(Cp)*": "Ru to 3 Ru", "(Cp)*": "C to 1 Ru (×5)"}, "along_the_path": {"before": {"eV_against_the_top_on_the_structures_mesh": -1.2, "parting_Ru1–C14_Å": 2.21, "bonded": "C to 1 Ru (×4)"}, "top": {"eV_against_the_top_on_the_structures_mesh": 0.0, "parting_Ru1–C14_Å": 2.18, "bonded": "C to 1 Ru (×5)"}, "after": {"eV_against_the_top_on_the_structures_mesh": -2.71, "parting_Ru1–C14_Å": 3.6, "bonded": "Ru to 3 Ru; C to 1 Ru (×5)"}}, "at_the_top": {"bonds_to_the_slab_Å": {"C12–Ru(s)": [2.2], "C14–Ru(s)": [2.18], "C16–Ru(s)": [2.26], "C18–Ru(s)": [2.23], "C20–Ru(s)": [2.35]}, "own_bonds_Å": {"Ru1–C2": 2.11, "Ru1–C4": 2.15, "C2–C4": 1.44, "Ru1–C6": 2.15, "C4–C6": 1.44, "Ru1–C8": 2.16, "C6–C8": 1.44, "Ru1–C10": 2.11, "C2–C10": 1.45, "C8–C10": 1.44, "Ru1–C12": 2.31, "Ru1–C14": 2.18, "C12–C14": 1.49, "Ru1–H15": 1.95, "C14–H15": 1.15, "C14–C16": 1.46, "C16–C18": 1.48, "C12–C20": 1.47, "C18–C20": 1.43}, "bader_charge_e": -0.1, "bader_charges_e": {"Ru1": 0.57, "C2": -0.08, "C4": -0.09, "C6": -0.09, "C8": -0.09, "C10": -0.08, "C12": -0.29, "C14": -0.29, "C16": -0.14, "C18": -0.12, "C20": -0.12}, "work_function_eV": {"clean": 5.29, "with_it": 3.98}, "d_band_centre_of_the_bonded_atoms_when_clean_eV": -1.46, "largest_move_of_a_slab_atom_Å": 0.11, "wavenumbers_cm-1": "90i 20 32 45 58 75 95 110 168 179 291 338 385 419 437 487 550 556 573 608 702 741 746 752 791 794 801 806 810 850 858 874 876 889 931 958 976 985 1001 1029 1034 1037 1091 1178 1219 1236 1255 1294 1331 1335 1337 1380 1393 2518 2933 3072 3087 3099 3107 3115 3127 3148 3154", "structure_Å": "Ru1 0.00 0.00 3.96; C2 1.48 -1.44 4.39; H3 2.32 -1.65 3.73; C4 1.46 -0.49 5.47; H5 2.28 0.15 5.78; C6 0.14 -0.53 6.04; H7 -0.21 0.12 6.85; C8 -0.64 -1.52 5.36; H9 -1.68 -1.78 5.58; C10 0.18 -2.07 4.32; H11 -0.12 -2.82 3.59; C12 0.61 1.26 2.13; H13 1.53 0.67 2.30; C14 -0.79 0.74 2.07; H15 -1.07 -0.33 2.37; C16 -1.69 1.88 2.19; H17 -2.68 1.82 2.65; C18 -0.87 3.11 2.24; H19 -1.23 4.03 2.67; C20 0.51 2.72 2.20; H21 1.33 3.36 2.55; Ru(s) 1.05 1.02 -0.01; Ru(s) -1.69 1.02 0.10; Ru(s) -0.30 3.40 0.09"}}, "notes": ["RuCp2* is taken as it lands from the gas, with no full bond from its Ru to the slab. A form with one may be much lower, and may be the one in which it lands on another face.", "Whatever has over nine atoms other than H is in a wider cell than the rest. Each energy is taken against its own cell's clean slab.", "In RPBE the reactant lies above the free molecule at this structure, so that method's rates here mean little."], "run_times": ["a search for a fragment's poses with the learned potential PET-MAD (121 atoms): 428 s on 16 vCPUs (AMD EPYC).", "a search for a step's saddles with the learned potential PET-MAD (121 atoms): 6,174 s on 16 vCPUs (AMD EPYC).", "rev-vdW-DF2 search for a saddle and its ends in our DFT code, with the learned potential PET-MAD choosing the steps, 2 runs (121 atoms): 520 to 6,793 s each on 16 vCPUs (AMD EPYC).", "rev-vdW-DF2 relaxation of a slab in our DFT code (100 atoms): 82 s on 16 vCPUs (AMD EPYC).", "rev-vdW-DF2 single point on a slab in our DFT code, with a search for lower electronic states, 3 runs (100 to 121 atoms): 43 to 1,062 s each on 16 vCPUs (AMD EPYC).", "r²SCAN+rVV10 single point on a slab in our DFT code, with a search for lower electronic states, 2 runs (100 to 121 atoms): 330 to 399 s each on 16 vCPUs (AMD EPYC).", "optB88-vdW single point on a slab in our DFT code, with a search for lower electronic states, 2 runs (100 to 121 atoms): 94 to 144 s each on 16 vCPUs (AMD EPYC).", "RPBE single point on a slab in our DFT code, with a search for lower electronic states, 2 runs (100 to 121 atoms): 73 to 112 s each on 16 vCPUs (AMD EPYC).", "searches for saddles and their ends with a learned potential, and not DFT (121 atoms): 19 s on one shared H100.", "rev-vdW-DF2 force constants of an adsorbate by finite differences in our DFT code, 4 runs (121 atoms): 1,033 to 1,384 s each on 16 vCPUs (AMD EPYC)."]}